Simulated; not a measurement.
{"material": "amorphous Sb₁₂Te₄₉Se₃₉", "nominal_atomic_percent": {"Sb": 12.0, "Se": 39.0, "Te": 49.0}, "how_its_cells_were_made": "A learned potential (a NEP) cooled 6 melts of about 100 atoms (starting temperature 1200 K) at 0.7 K/ps, under 0.3 GPa, and another, PET-MAD, annealed them. VASP, in r²SCAN+rVV10 without spin, then relaxed each glass's atoms and volume at 0 K. The melts were cooled under a load, which was chosen to bring six trial glasses near their measured densities. So fast a quench leaves more disorder than a real glass has, and the composition may really crystallise or unmix.", "cell": "Number 5 of 6. One cell's values scatter about the glass's.", "atoms_in_the_cell": {"Sb": 12, "Se": 39, "Te": 49}, "structure": {"method": "A learned potential's quench, last relaxed in r²SCAN+rVV10 by our DFT code.", "cubic_cell_side_angstrom": 14.854, "positions_angstrom": {"Sb": [[7.54, 1.43, 10.55], [3.35, 1.13, 3.34], [4.01, 1.81, 11.41], [7.78, 14.84, 3.67], [13.49, 6.47, 12.19], [6.31, 12.18, 5.97], [12.92, 9.35, 4.8], [12.48, 1.24, 4.82], [12.76, 3.39, 0.32], [10.47, 12.72, 5.27], [10.33, 1.36, 7.88], [0.66, 0.92, 13.18]], "Se": [[14.66, 4.06, 1.95], [4.74, 0.24, 5.37], [7.1, 11.69, 14.53], [5.45, 2.11, 2.16], [2.21, 2.07, 0.15], [10.76, 8.43, 3.73], [12.88, 11.97, 4.01], [11.93, 3.11, 6.55], [8.94, 14.21, 9.79], [0.24, 1.3, 4.62], [10.18, 1.69, 13.55], [14.64, 11.33, 8.77], [8.63, 3.2, 8.99], [6.79, 12.36, 3.25], [12.88, 8.96, 11.63], [3.88, 10.46, 4.45], [14.06, 6.51, 9.06], [13.17, 0.9, 1.11], [11.26, 11.51, 10.03], [2.94, 3.58, 4.24], [12.24, 14.24, 6.65], [1.66, 11.13, 1.27], [4.31, 4.08, 9.48], [5.29, 0.85, 9.34], [3.36, 10.71, 10.39], [10.09, 11.37, 1.02], [8.64, 2.88, 4.49], [3.34, 14.25, 12.52], [8.14, 14.15, 6.21], [1.86, 7.31, 13.19], [6.61, 9.17, 9.1], [14.03, 3.2, 12.93], [1.49, 1.67, 10.69], [12.29, 9.79, 7.17], [0.76, 11.54, 12.62], [0.51, 3.11, 7.44], [12.17, 6.35, 14.52], [7.63, 9.92, 5.88], [10.23, 14.21, 3.12]], "Te": [[6.93, 4.57, 12.39], [13.28, 14.26, 11.16], [0.9, 9.88, 10.79], [2.47, 4.47, 13.79], [1.51, 7.31, 8.25], [9.43, 8.91, 12.69], [3.55, 6.39, 10.11], [8.79, 6.74, 5.58], [11.98, 1.64, 10.24], [7.32, 12.17, 9.15], [3.42, 6.38, 2.24], [3.05, 3.49, 6.83], [8.31, 6.09, 1.4], [14.8, 6.15, 5.23], [0.9, 13.66, 5.08], [1.56, 7.86, 0.79], [7.0, 8.65, 0.69], [0.59, 13.48, 1.16], [4.26, 9.31, 8.29], [1.71, 8.15, 4.39], [9.9, 3.64, 2.35], [4.57, 6.95, 5.95], [8.86, 10.4, 3.47], [7.13, 14.11, 13.64], [5.2, 11.04, 12.84], [6.68, 5.36, 6.91], [4.69, 0.28, 14.54], [13.43, 10.12, 13.92], [8.46, 1.83, 0.6], [10.09, 7.52, 9.6], [5.08, 5.03, 14.55], [10.93, 9.06, 0.3], [11.55, 14.52, 14.35], [13.22, 5.94, 3.0], [2.84, 14.24, 6.92], [12.94, 12.19, 1.38], [9.68, 10.76, 8.03], [5.7, 7.77, 3.4], [6.15, 3.6, 4.39], [1.78, 10.71, 5.98], [5.06, 8.31, 13.52], [9.6, 5.55, 13.78], [0.35, 4.15, 9.74], [6.72, 7.21, 11.17], [10.72, 5.99, 7.31], [11.2, 5.3, 10.85], [0.61, 13.6, 9.48], [9.65, 11.57, 11.99], [3.93, 11.77, 2.2]]}}, "density": {"method": "The volume that VASP's r²SCAN+rVV10 gave after the learned potential's quench.", "known_error": "It was about 4% under the measured density in 32 chalcogenide glasses and films.", "g_per_cm3": 5.47}, "thermal_conductivity": {"method": "Calculated by the harmonic theory of Allen and Feldman, in r²SCAN+rVV10 without spin, by our plane-wave PAW DFT code. That relaxed the cell's atoms again at its volume, to 0.003 eV/Å, and found its force constants by perturbation theory, at 300 eV and Γ. They were interpolated to 4×4×4 wavevectors. The long-ranged forces of the Born charges are left out in this cell, where the filled and empty levels at that k-point, which may be a defect's, lie within 0.5 eV, and the levels there are smeared by 0.05 eV. A mode's diffusivity sums its couplings to the others by the heat flux, and we gave that sum's delta function a Gaussian's standard deviation of 0.29 meV, which is four spacings of the lower half of the modes. The modes have Bose–Einstein statistics, and the structure is frozen at every temperature. Anharmonicity, the long free paths of sound waves, any electrons' heat and a film's interfaces are left out.", "known_error": "It usually reads low, and it failed its check on changes. For about 35 chalcogenide glasses and films at room temperature, it gave a median of about 0.75 of the measured value, and 0.6 to 1.15 for eight in ten. Most bulk selenides read about 0.7, as did Ge₂Sb₂Te₅, the best-measured film, while one laboratory's films and two Te-rich glasses mostly read high. It followed the changes among bulk Ge–Ga–Se glasses, but among like tellurides it did worse than assuming none. Other temperatures are unchecked, and many such glasses soften or crystallise below 600 K.", "cautions": ["Some of these results are doubtful; see the notes after them."], "at_300_k_w_per_m_k": 0.157, "along_x_y_and_z_at_300_k_w_per_m_k": [0.17, 0.158, 0.142], "by_temperature_w_per_m_k": {"100 K": 0.147, "150 K": 0.153, "200 K": 0.155, "250 K": 0.156, "300 K": 0.157, "400 K": 0.157, "500 K": 0.158, "600 K": 0.158}, "notes_on_the_results": {"cautions": ["In this cell, some interpolated modes away from Γ are imaginary, and are left out."]}}, "run_times": ["r²SCAN+rVV10 relaxation, perturbation theory and Allen–Feldman sums in our DFT code (100 atoms): 2,944 s on 16 vCPUs (AMD EPYC)."]}